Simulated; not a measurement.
{"formula": "Pr3Si6N11", "space_group": "P4bm", "property": "effective masses", "method": {"name": "r²SCAN without spin–orbit coupling or phonons, as the bare bands' conductivity masses, averaged over each edge's carriers at 300 K", "program": "Our DFT code and BoltzTraP2 26.3.1", "known_error": "We have no test with 4f electrons in the core, and in our tests against HSE06 with spin–orbit coupling, r²SCAN's mean masses were 8% off for the electrons of 12 semiconductors and 13% off for the holes of nine, which were mostly too light."}, "notes": ["A carrier's mass is the harmonic mean over directions.", "The distance to the next band is the least at one k-point, among the states within 0.1 eV of the edge.", "Real 4f levels, which are left out, can lie within the gap, and then take the place of a band edge.", "The remaining notes are on the crystal's structure and ground state.", "Pr is calculated as trivalent, with its 4f electrons held in the core, so their moment and levels are left out. Its PAW file is pslibrary's, regenerated with an added f projector that was set by agreement with VASP.", "The gap in r²SCAN is usually too narrow, but the 4f levels that are left out, above all Pr's and Tb's, can really lie inside a wide gap, and make the real one narrower still."], "values": {"electron_mass_mₑ": 1.6, "electron_masses_by_direction_mₑ": {"in the ab plane": 1.6, "along c": 1.5}, "electron_density_of_states_mass_mₑ": 1.6, "effective_density_of_conduction_states_at_300_K_per_cm3": 5.2e+19, "conduction_bottom_at": "Z", "distance_to_the_next_conduction_band_eV": 0.0, "hole_mass_mₑ": 1.5, "hole_masses_by_direction_mₑ": {"in the ab plane": 2.2, "along c": 0.95}, "hole_density_of_states_mass_mₑ": 1.6, "effective_density_of_valence_states_at_300_K_per_cm3": 5.1e+19, "valence_top_at": "Z", "distance_to_the_next_valence_band_eV": 0.14}, "structure": {"cell": {"a": 10.131, "c": 4.861}, "sites": [["Pr", "2a", 0, 0, 0], ["Pr", "4c", 0.1817, 0.6817, 0.0173], ["Si", "4c", 0.383, 0.883, 0.0502], ["Si", "8d", 0.0788, 0.2093, 0.5404], ["N", "2b", 0.5, 0, 0.0774], ["N", "4c", 0.3464, 0.8464, 0.7046], ["N", "8d", 0.0754, 0.2312, 0.188], ["N", "8d", 0.0797, 0.8211, 0.6489]], "relaxed_in": "r²SCAN", "starting_structure": "a measured one from the Crystallography Open Database"}, "ground_state": {"method": "r²SCAN", "program": "our DFT code", "energy_above_hull_meV_per_atom": 0, "magnetic_order_without_4f_moments": "none"}, "run_times": {"this_property": ["Our DFT code, r²SCAN single point with band energies, 5 runs (40 atoms, 24 k-points): from 20 s (bands at 21 k-points) to 1.9 min (bands at 320 k-points) on 16 vCPUs (AMD EPYC), summing to 6.2 min.", "Our DFT code, r²SCAN single point with band energies (40 atoms, 24 k-points, bands at 4 k-points): 33 s on 4 vCPUs (AMD EPYC).", "BoltzTraP2, band interpolation and Boltzmann transport (40 atoms, 7 bands, 265 irreducible k-points): 5 s on 4 vCPUs (Intel Xeon).", "Together these used 1.7 vCPU-hours."]}}